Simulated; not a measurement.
{"formula": "ZrTi5Al3", "space_group": "P6_3/mcm", "property": "orbital make-up of the electronic states", "method": {"name": "r²SCAN, with Löwdin's projections of the states", "program": "our DFT code", "known_error": "In our tests on 61 crystals, our DFT code and VASP agreed within 0.05 eV on a centre and 1 point on a share nine times in ten, but another choice of orbitals often changes a share by 10 to 60% of itself, and typically moves a centre by 0.1 eV, or by 0.3 for an early metal's d and 0.7 for a metal's p."}, "notes": ["Our DFT code projects the states on free atoms' orbitals, made orthogonal by Löwdin's method, and our own script averages over energy, so counts and shares are approximate.", "A shell's centre is the mean energy of the middle 80% of its filled states, over all its element's atoms, and its marks are the means around their 10% and 90% points. Its count includes its share of the bonds, so a formally empty shell has one too.", "Energies are from the Fermi level, and states are counted down to −17 eV. A shell may have gaps between its marks, so its centre is a mean and needn't be a level. Weight in a distant band can pull a mark far out, and the centre too.", "Densities of states are of both spins, and are converged to about 5%, except beside narrow peaks and in dips. Those at the Fermi level are averaged over about 0.1 eV, so beside a steep edge they take in its tail.", "The rest of the states lies in shells that aren't named, such as most elements' outer s, or in no orbital, as between the atoms. Most metals' empty p shells aren't projected on, so their neighbours' counts and shares take in part of that weight."], "caution": "The crystal's structure or ground state is in some doubt; see the notes after the results.", "values": {"filled_shells": {"Zr 4d": {"electrons_per_atom": 3.3, "centre_eV": -1.6, "lower_mark_eV": -4.2, "upper_mark_eV": -0.3}, "Ti 3d": {"electrons_per_atom": 2.9, "centre_eV": -1.28, "lower_mark_eV": -3.4, "upper_mark_eV": -0.3}, "Al 3p": {"electrons_per_atom": 2.6, "centre_eV": -2.21, "lower_mark_eV": -4.4, "upper_mark_eV": -0.8}}, "states_at_the_fermi_level_per_eV_per_atom": 1.02, "mean_states_per_eV_per_atom_in_ranges_from_the_fermi_level": {"−1.5 to 0 eV": 1.07, "−0.3 to 0 eV": 0.88, "0 to 0.3 eV": 1.0, "0 to 1.5 eV": 0.93}, "shares_at_the_fermi_level_percent": {"Ti 3d": 77, "Zr 4d": 10, "Al 3p": 6, "the rest": 7}, "states_at_the_fermi_level_per_eV_per_atom_of_its_element": {"Zr 4d": 0.9, "Ti 3d": 1.41, "Al 3p": 0.19}}, "structure": {"cell": {"a": 7.973, "c": 5.638}, "sites": [["Zr", "2b", 0, 0, 0], ["Ti", "4d", "1/3", "2/3", 0], ["Ti", "6g", 0.3378, 0, 0.25], ["Al", "6g", 0.6644, 0, 0.25]], "relaxed_in": "r²SCAN", "starting_structure": "a calculated one from the Alexandria database"}, "ground_state": {"method": "r²SCAN", "program": "our DFT code", "energy_above_hull_meV_per_atom": 34, "magnetic_order": "antiferromagnetic"}, "notes_on_the_results": {"notes": ["Within 1.5 eV of the Fermi level the density of states, per eV and atom and averaged over about 0.1 eV, is highest (1.48) at −0.65 eV. It stays above half of that from −1.63 to +0.28 eV, which reaches beyond those 1.5 eV. Within 1.5 eV of the Fermi level it is lowest (0.24) at +0.45 eV.", "The remaining notes are on the crystal's structure and ground state.", "DFT often gives a metal weak moments that the real one lacks, so this one's may not be real."]}, "run_times": {"this_property": ["Our DFT code, r²SCAN single point with density of states (18 atoms, 175 k-points, 1,200-point k-mesh for the density of states, spin-polarised): 1.9 min on 16 vCPUs (AMD EPYC)."]}}